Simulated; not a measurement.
{"formula": "CuAlTe2", "space_group": "Pm", "property": "surface energy and band edges", "of": {"face": "(0 0 1)", "terminations": ["Te, with CuAl at 1.69 Å beneath it as cut", "Te, with CuAl at 1.70 Å beneath it as cut"]}, "method": {"name": "r²SCAN+rVV10 on a slab, with HSE06 for the band edges that are marked so", "program": "dft", "known_error": "In our tests on ten faces, ionisation energies were on average 0.4 eV off in HSE06 and 0.8 in r²SCAN, and up to 1.1 and 1.7 too low (MgO), and seven faces' affinities 0.3 and 0.4 eV off on average, and up to 0.9 and 1.2; the surface energy is untested."}, "notes": ["Layers, chains or molecules can stay where they began, with forces under the limit, so the outer atoms' moves are unsure.", "The cut breaks no bond between nearest neighbours.", "The slab's two sides differ, so its energy and stress are their means, and any pair of numbers is in the order of the terminations.", "The slab is bare and stoichiometric. A learned potential (PET-OMat) chose its cut, and r²SCAN+rVV10 relaxed it from the crystal's own positions, with its middle held. A reconstruction may have been missed.", "The remaining notes are on the crystal's structure and ground state.", "r²SCAN+rVV10 puts Cu's and Ag's filled d levels too high, so such a compound's gap is typically 0.6 to 1.1 eV too narrow, and can close.", "With spin–orbit coupling a gap in r²SCAN+rVV10 is usually too narrow, so it needn't be nearer the real one than the gap without."], "structure": {"cell": {"a": 4.091, "b": 4.085, "c": 6.309, "beta": 90.81}, "sites": [["Cu", "1a", 0, 0, 0], ["Al", "1b", 0.4561, 0.5, 0.9987], ["Te", "1a", 0.4845, 0, 0.7301], ["Te", "1b", 0.9565, 0.5, 0.2677]], "relaxed_in": "r²SCAN+rVV10", "starting_structure": "a calculated one from the Alexandria database", "slab": {"atoms": 12, "thickness_A": 18.9, "surface_cell": {"a": 4.08, "b": 4.09, "gamma": 90.0}}}, "values": {"mean_surface_energy_J_per_m2": 0.15, "cleavage_energy_meV_per_A2": 18.7, "ionisation_energy_eV": [4.56, 4.57], "electron_affinity_eV": [3.48, 3.48], "ionisation_energy_hse06_eV": [4.89, 4.9], "electron_affinity_hse06_eV": [3.38, 3.39], "mean_tensile_surface_stress_averaged_over_directions_N_per_m": 0.0, "outer_atoms_move_out_from_slab_middle_A": [{"Te": -0.01}, {"Te": -0.01}]}, "ground_state": {"method": "r²SCAN+rVV10", "program": "dft", "energy_above_hull_meV_per_atom": 55, "magnetic_order": "none"}, "notes_on_the_results": {"notes": ["The values leave out spin–orbit coupling, which takes the crystal's gap from 1.08 to 0.92 eV, and can move both band edges.", "The remaining notes are on the crystal's structure and ground state.", "The crystal lies 55 meV per atom above another structure of this formula, a measured one (COD 1542203) in space group I-42d."]}, "run_times": {"this_property": ["The learned potential PET-OMat, first guess at the structure, which DFT may not use (4 atoms): 9 s on 4 vCPUs (AMD EPYC).", "The learned potential PET-OMat, screening and relaxations of candidate slabs (at most 128 atoms, 14 faces): 2.5 min on 16 vCPUs (AMD EPYC).", "r²SCAN+rVV10 single point, 5 runs: from 6 s (8 atoms, 9 k-points, cell with vacuum) to 18 s (12 atoms, 25 k-points, cell with vacuum) on 4 vCPUs (AMD EPYC), summing to 58 s.", "r²SCAN+rVV10 relaxation in a fixed cell (8 atoms, 16 k-points, cell with vacuum, 5 steps): 22 s on 4 vCPUs (AMD EPYC).", "r²SCAN+rVV10 relaxation in a fixed cell (12 atoms, 16 k-points, cell with vacuum, 2 steps): 8 s on 16 vCPUs (AMD EPYC).", "r²SCAN+rVV10 single point with band energies (12 atoms, 25 k-points, bands at 39 k-points, cell with vacuum): 16 s on 16 vCPUs (AMD EPYC).", "r²SCAN+rVV10 single point with band energies, 2 runs (4 atoms, bands at 1 k-point): 7 s (75 k-points) and 12 s (168 k-points) on 4 vCPUs (AMD EPYC).", "HSE06 single point with band energies (4 atoms, 168 k-points, bands at 4 k-points): 20 s on 16 vCPUs (AMD EPYC).", "HSE06 single point (8 atoms, 9 k-points, cell with vacuum): 11 s on 16 vCPUs (AMD EPYC).", "Together these used 62 vCPU-minutes."]}}